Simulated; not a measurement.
{"formula": "Mg2InGa", "space_group": "Fm-3m", "property": "plasma frequency and Fermi velocity", "method": {"name": "r²SCAN", "program": "The DFT code and BoltzTraP2 26.3.1", "known_error": "In our tests on 28 metals, its plasma frequencies missed the measured ones by 13% in the median and were mostly too high, most of all in the magnets Fe and FeSn, at 1.7 and 2.6 times the measured."}, "notes": ["BoltzTraP2 interpolated the bands from 10280 irreducible k-points. The sums over the Fermi surface are at 300 K, without spin–orbit coupling. The plasma frequency is Drude's, unscreened. All electrons are taken to have one mean free path λ, which isn't calculated. Correlations that make electrons heavier are left out."], "caution": "The crystal's structure or ground state is in some doubt; see the notes after the results.", "values": {"plasma_frequency_eV": 7.93, "rms_fermi_velocity_1e5_m_per_s": 12.3, "resistivity_times_mean_free_path_1e-16_ohm_m2": 10.3}, "structure": {"cell": {"a": 6.939}, "sites": [["Mg", "8c", 0.25, 0.25, 0.25], ["In", "4a", 0, 0, 0], ["Ga", "4b", 0.5, 0.5, 0.5]], "relaxed_in": "r²SCAN", "starting_structure": "a calculated one from the Alexandria database"}, "ground_state": {"method": "r²SCAN", "program": "dft", "energy_above_hull_meV_per_atom": 64, "magnetic_order": "none"}, "notes_on_the_results": {"notes": ["On their own k-mesh, these sums have 0.33 states per eV and atom at the Fermi level.", "The remaining notes are on the crystal's structure and ground state.", "Another structure of this formula, one from Alexandria in space group P4/mmm, lies 23 meV per atom below the crystal."]}, "run_times": {"this_property": ["r²SCAN single point with band energies, 10 runs (4 atoms, 8×8×8 k-mesh): from 6 s (bands at 45 k-points) to 15 s (bands at 320 k-points) on 4 vCPUs (Intel Xeon), summing to 1.9 min.", "r²SCAN single point with band energies, 5 runs (4 atoms, 8×8×8 k-mesh): from 8 s (bands at 1,330 k-points) to 23 s (bands at 3,426 k-points) on 16 vCPUs, summing to 74 s.", "BoltzTraP2, band interpolation and Boltzmann transport, 5 runs (4 atoms, 5 bands): from 7 s (104 irreducible k-points) to 28 s (1,330 irreducible k-points) on 4 vCPUs (AMD EPYC), summing to 64 s.", "BoltzTraP2, band interpolation and Boltzmann transport, 2 runs (4 atoms, 5 bands): 2.8 min (3,654 irreducible k-points) and 17 min (10,280 irreducible k-points) on 32 vCPUs (AMD EPYC).", "Together these used 11 vCPU-hours."]}}